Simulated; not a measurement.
{"series": "Wet etching of SiH(SiH₃)₂–H, with 4 further water molecules", "what_changes": "the etchant", "about": "These values are gathered from the members' own records, and the series may have further members that aren't given here. A pair of members is compared in the methods that have both. The methods disagree on it if two put it in opposite orders, each by more than any stated margin, and it's otherwise too close to tell if one is within that margin. Signs are counted likewise. A percentage is null where the mean size is within the margin. Agreement between methods doesn't show that they're right.", "quantities": [{"quantity": "the free-energy barrier at 25 °C, in kJ/mol, as the largest rise from the separate reactants, their complex or an intermediate", "methods_and_checks": ["Each cluster is a free molecule, whose name gives the bond that breaks after a dash, or as atoms 1 and 2 of its SMILES, and one step's rate isn't a film's etch rate. The functionals' values are def2-TZVPD single points by PySCF 2.15.1, in SMD water unless another continuum is named, on B3LYP-D4's structures, which a learned potential proposed, and with B3LYP-D4's vibrations. Any CCSD(T) is Psi4 1.11's DLPNO, with MP2's correction to the basis limit and ωB97M-V's solvation. The separate reactants are the cluster alone, and the etchant with its waters, each at 1 mol/L but for water, which is pure. Every method's barrier is along the path whose top is the lowest found by ωB97M-V, though it may start from a minimum beside that path, and every method's highest free energy is on that same path, which needn't be the lowest by the other methods. These calculations missed their check against measurements. ωB97M-V's barriers are 13 kJ/mol (17%) off on average for molecules in water, and order 49 of 53 clearly different pairs rightly, but its differences are about as far off as the measured ones are large. Against films' etch rates it's 27 kJ/mol (30%) off for Si, Ge and their compounds, and 44 (54%) too low for metals' oxides. It orders only 24 of 35 clear pairs of films rightly, and wrongly makes nitride faster than silica in dilute HF, and Ge slower than Si in H₂O₂.", {"for": ["OH⁻"], "about": "Water's own path also runs in such a bath, so a barrier above water's doesn't mean that this etchant slows the step."}, {"for": ["H₂O₂, as an oxidant", "HO₂⁻, as an oxidant"], "about": "In our oxidations by peroxides, ωB97M-V is on average 14 kJ/mol (about 12% of the barrier) above CCSD(T) at 100 highest saddles whose O–O is over 1.7 Å, by up to 49, but on average level with it at 292 shorter ones. So a barrier with a long O–O is probably too high, and its choice between two mechanisms with unlike O–O lengths is unreliable."}, {"for": ["H₂O₂, as an oxidant", "HO₂⁻, as an oxidant"], "about": "The products' complex is the lowest oxidised form that was found, which may lie further steps beyond the last saddle."}], "members": [{"member": "water", "note": "Associative.", "ωB97M-V": 123.9, "PBE0-D3(BJ)": 111.8, "r²SCAN-D4": 105.2, "LC-ωPBE-D3(BJ)": 121.9, "CCSD(T)": 141.4, "ωB97M-V in C-PCM": 136.2}, {"member": "OH⁻", "note": "Associative.", "ωB97M-V": 75.6, "PBE0-D3(BJ)": 69.7, "r²SCAN-D4": 70.0, "LC-ωPBE-D3(BJ)": 81.9, "CCSD(T)": 88.7, "ωB97M-V in C-PCM": 69.8}, {"member": "HF", "note": "Associative.", "ωB97M-V": 87.4, "PBE0-D3(BJ)": 83.0, "r²SCAN-D4": 76.0, "LC-ωPBE-D3(BJ)": 89.4, "CCSD(T)": 101.5, "ωB97M-V in C-PCM": 96.3}, {"member": "F⁻", "note": "Associative.", "ωB97M-V": 129.4, "PBE0-D3(BJ)": 121.1, "r²SCAN-D4": 111.1, "LC-ωPBE-D3(BJ)": 134.5, "CCSD(T)": 141.8, "ωB97M-V in C-PCM": 122.8}, {"member": "HF₂⁻", "note": "Associative.", "ωB97M-V": 87.2, "PBE0-D3(BJ)": 83.7, "r²SCAN-D4": 76.1, "LC-ωPBE-D3(BJ)": 92.5, "CCSD(T)": 103.7, "ωB97M-V in C-PCM": 83.5}, {"member": "H₂O₂, as an oxidant", "note": "Oxidation in several steps.", "ωB97M-V": 145.0, "PBE0-D3(BJ)": 129.6, "r²SCAN-D4": 100.9, "LC-ωPBE-D3(BJ)": 164.9, "CCSD(T)": 145.4, "ωB97M-V in C-PCM": 146.3}, {"member": "HO₂⁻, as an oxidant", "note": "Oxidation in several steps.", "ωB97M-V": 102.3, "PBE0-D3(BJ)": 85.1, "r²SCAN-D4": 56.4, "LC-ωPBE-D3(BJ)": 126.7, "CCSD(T)": 93.6, "ωB97M-V in C-PCM": 91.9}], "agreement": {"margin": 4.0, "all methods": {"on_each_member's_sign": {"agree": 7, "disagree": 0}, "on_each_pair's_order": {"agree": 13, "disagree": 7, "too_close_to_tell": 1}}, "PBE0-D3(BJ) against ωB97M-V": {"on_each_member's_sign": {"agree": 7, "disagree": 0}, "on_each_pair's_order": {"agree": 18, "disagree": 0, "too_close_to_tell": 3}, "mean_difference": -9.54, "mean_absolute_difference_as_percent_of_the_mean_size": 8.9, "mean_absolute_difference_in_changes_between_members_as_percent_of_their_mean_size": 21.1}, "r²SCAN-D4 against ωB97M-V": {"on_each_member's_sign": {"agree": 7, "disagree": 0}, "on_each_pair's_order": {"agree": 15, "disagree": 5, "too_close_to_tell": 1}, "mean_difference": -22.2, "mean_absolute_difference_as_percent_of_the_mean_size": 20.7, "mean_absolute_difference_in_changes_between_members_as_percent_of_their_mean_size": 59.0}, "LC-ωPBE-D3(BJ) against ωB97M-V": {"on_each_member's_sign": {"agree": 7, "disagree": 0}, "on_each_pair's_order": {"agree": 19, "disagree": 1, "too_close_to_tell": 1}, "mean_difference": 8.71, "mean_absolute_difference_as_percent_of_the_mean_size": 8.7, "mean_absolute_difference_in_changes_between_members_as_percent_of_their_mean_size": 35.3}, "CCSD(T) against ωB97M-V": {"on_each_member's_sign": {"agree": 7, "disagree": 0}, "on_each_pair's_order": {"agree": 15, "disagree": 2, "too_close_to_tell": 4}, "mean_difference": 9.33, "mean_absolute_difference_as_percent_of_the_mean_size": 11.0, "mean_absolute_difference_in_changes_between_members_as_percent_of_their_mean_size": 34.2}, "ωB97M-V in C-PCM against ωB97M-V": {"on_each_member's_sign": {"agree": 7, "disagree": 0}, "on_each_pair's_order": {"agree": 18, "disagree": 2, "too_close_to_tell": 1}, "mean_difference": -0.571, "mean_absolute_difference_as_percent_of_the_mean_size": 6.5, "mean_absolute_difference_in_changes_between_members_as_percent_of_their_mean_size": 32.3}}}, {"quantity": "the path's highest free energy above the separate reactants at 25 °C, in kJ/mol", "methods_and_checks": ["Each cluster is a free molecule, whose name gives the bond that breaks after a dash, or as atoms 1 and 2 of its SMILES, and one step's rate isn't a film's etch rate. The functionals' values are def2-TZVPD single points by PySCF 2.15.1, in SMD water unless another continuum is named, on B3LYP-D4's structures, which a learned potential proposed, and with B3LYP-D4's vibrations. Any CCSD(T) is Psi4 1.11's DLPNO, with MP2's correction to the basis limit and ωB97M-V's solvation. The separate reactants are the cluster alone, and the etchant with its waters, each at 1 mol/L but for water, which is pure. Every method's barrier is along the path whose top is the lowest found by ωB97M-V, though it may start from a minimum beside that path, and every method's highest free energy is on that same path, which needn't be the lowest by the other methods. These calculations missed their check against measurements. ωB97M-V's barriers are 13 kJ/mol (17%) off on average for molecules in water, and order 49 of 53 clearly different pairs rightly, but its differences are about as far off as the measured ones are large. Against films' etch rates it's 27 kJ/mol (30%) off for Si, Ge and their compounds, and 44 (54%) too low for metals' oxides. It orders only 24 of 35 clear pairs of films rightly, and wrongly makes nitride faster than silica in dilute HF, and Ge slower than Si in H₂O₂.", {"for": ["OH⁻"], "about": "Water's own path also runs in such a bath, so a barrier above water's doesn't mean that this etchant slows the step."}, {"for": ["H₂O₂, as an oxidant", "HO₂⁻, as an oxidant"], "about": "In our oxidations by peroxides, ωB97M-V is on average 14 kJ/mol (about 12% of the barrier) above CCSD(T) at 100 highest saddles whose O–O is over 1.7 Å, by up to 49, but on average level with it at 292 shorter ones. So a barrier with a long O–O is probably too high, and its choice between two mechanisms with unlike O–O lengths is unreliable."}, {"for": ["H₂O₂, as an oxidant", "HO₂⁻, as an oxidant"], "about": "The products' complex is the lowest oxidised form that was found, which may lie further steps beyond the last saddle."}], "members": [{"member": "water", "ωB97M-V": 123.9, "PBE0-D3(BJ)": 111.8, "r²SCAN-D4": 105.2, "LC-ωPBE-D3(BJ)": 121.9, "CCSD(T)": 141.4, "ωB97M-V in C-PCM": 136.2}, {"member": "OH⁻", "ωB97M-V": 75.6, "PBE0-D3(BJ)": 69.7, "r²SCAN-D4": 70.0, "LC-ωPBE-D3(BJ)": 81.9, "CCSD(T)": 88.7, "ωB97M-V in C-PCM": 69.8}, {"member": "HF", "ωB97M-V": 87.4, "PBE0-D3(BJ)": 83.0, "r²SCAN-D4": 76.0, "LC-ωPBE-D3(BJ)": 89.4, "CCSD(T)": 101.5, "ωB97M-V in C-PCM": 96.3}, {"member": "F⁻", "ωB97M-V": 129.4, "PBE0-D3(BJ)": 121.1, "r²SCAN-D4": 111.1, "LC-ωPBE-D3(BJ)": 134.5, "CCSD(T)": 141.8, "ωB97M-V in C-PCM": 122.8}, {"member": "HF₂⁻", "ωB97M-V": 87.2, "PBE0-D3(BJ)": 83.7, "r²SCAN-D4": 76.1, "LC-ωPBE-D3(BJ)": 92.5, "CCSD(T)": 103.7, "ωB97M-V in C-PCM": 83.5}, {"member": "H₂O₂, as an oxidant", "ωB97M-V": 145.0, "PBE0-D3(BJ)": 129.6, "r²SCAN-D4": 100.9, "LC-ωPBE-D3(BJ)": 164.9, "CCSD(T)": 145.4, "ωB97M-V in C-PCM": 146.3}, {"member": "HO₂⁻, as an oxidant", "ωB97M-V": 102.3, "PBE0-D3(BJ)": 85.1, "r²SCAN-D4": 56.4, "LC-ωPBE-D3(BJ)": 126.7, "CCSD(T)": 93.6, "ωB97M-V in C-PCM": 91.9}], "agreement": {"margin": 4.0, "all methods": {"on_each_member's_sign": {"agree": 7, "disagree": 0}, "on_each_pair's_order": {"agree": 13, "disagree": 7, "too_close_to_tell": 1}}, "PBE0-D3(BJ) against ωB97M-V": {"on_each_member's_sign": {"agree": 7, "disagree": 0}, "on_each_pair's_order": {"agree": 18, "disagree": 0, "too_close_to_tell": 3}, "mean_difference": -9.54, "mean_absolute_difference_as_percent_of_the_mean_size": 8.9, "mean_absolute_difference_in_changes_between_members_as_percent_of_their_mean_size": 21.1}, "r²SCAN-D4 against ωB97M-V": {"on_each_member's_sign": {"agree": 7, "disagree": 0}, "on_each_pair's_order": {"agree": 15, "disagree": 5, "too_close_to_tell": 1}, "mean_difference": -22.2, "mean_absolute_difference_as_percent_of_the_mean_size": 20.7, "mean_absolute_difference_in_changes_between_members_as_percent_of_their_mean_size": 59.0}, "LC-ωPBE-D3(BJ) against ωB97M-V": {"on_each_member's_sign": {"agree": 7, "disagree": 0}, "on_each_pair's_order": {"agree": 19, "disagree": 1, "too_close_to_tell": 1}, "mean_difference": 8.71, "mean_absolute_difference_as_percent_of_the_mean_size": 8.7, "mean_absolute_difference_in_changes_between_members_as_percent_of_their_mean_size": 35.3}, "CCSD(T) against ωB97M-V": {"on_each_member's_sign": {"agree": 7, "disagree": 0}, "on_each_pair's_order": {"agree": 15, "disagree": 2, "too_close_to_tell": 4}, "mean_difference": 9.33, "mean_absolute_difference_as_percent_of_the_mean_size": 11.0, "mean_absolute_difference_in_changes_between_members_as_percent_of_their_mean_size": 34.2}, "ωB97M-V in C-PCM against ωB97M-V": {"on_each_member's_sign": {"agree": 7, "disagree": 0}, "on_each_pair's_order": {"agree": 18, "disagree": 2, "too_close_to_tell": 1}, "mean_difference": -0.571, "mean_absolute_difference_as_percent_of_the_mean_size": 6.5, "mean_absolute_difference_in_changes_between_members_as_percent_of_their_mean_size": 32.3}}}, {"quantity": "the free energy of the whole reaction with the neutral reagent, between separate molecules with no explicit water at 25 °C, in kJ/mol", "methods_and_checks": ["Each cluster is a free molecule, whose name gives the bond that breaks after a dash, or as atoms 1 and 2 of its SMILES, and one step's rate isn't a film's etch rate. The functionals' values are def2-TZVPD single points by PySCF 2.15.1, in SMD water unless another continuum is named, on B3LYP-D4's structures, which a learned potential proposed, and with B3LYP-D4's vibrations. Any CCSD(T) is Psi4 1.11's DLPNO, with MP2's correction to the basis limit and ωB97M-V's solvation. The separate reactants are the cluster alone, and the etchant with its waters, each at 1 mol/L but for water, which is pure.", "Against eight measured equilibria, ωB97M-V's net reactions are 28 kJ/mol (109%) too favourable for the four in which HF replaces a borate's OH, and 6 (47%) off on average for the rest.", {"for": ["HF"], "about": "Against the NBS tables (Wagman et al., J. Phys. Chem. Ref. Data 11, Suppl. 2, 1982), ωB97M-V in SMD hydrates a lone HF 14 kJ/mol (43%) too weakly, and a water 4 kJ/mol (16%) too strongly, which by itself makes the side with HF too high."}], "members": [{"member": "water", "ωB97M-V": -41.3, "PBE0-D3(BJ)": -34.7, "r²SCAN-D4": -45.9, "LC-ωPBE-D3(BJ)": -37.4, "CCSD(T)": -39.3, "ωB97M-V in C-PCM": -48.6}, {"member": "HF", "ωB97M-V": -73.3, "PBE0-D3(BJ)": -63.7, "r²SCAN-D4": -78.0, "LC-ωPBE-D3(BJ)": -67.9, "CCSD(T)": -70.8, "ωB97M-V in C-PCM": -77.9}, {"member": "H₂O₂, as an oxidant", "ωB97M-V": -398.8, "PBE0-D3(BJ)": -393.0, "r²SCAN-D4": -395.1, "LC-ωPBE-D3(BJ)": -399.4, "CCSD(T)": -409.6, "ωB97M-V in C-PCM": -396.2}], "agreement": {"margin": 4.0, "all methods": {"on_each_member's_sign": {"agree": 3, "disagree": 0}, "on_each_pair's_order": {"agree": 3, "disagree": 0}}, "PBE0-D3(BJ) against ωB97M-V": {"on_each_member's_sign": {"agree": 3, "disagree": 0}, "on_each_pair's_order": {"agree": 3, "disagree": 0}, "mean_difference": 7.33, "mean_absolute_difference_as_percent_of_the_mean_size": 4.3, "mean_absolute_difference_in_changes_between_members_as_percent_of_their_mean_size": 1.1}, "r²SCAN-D4 against ωB97M-V": {"on_each_member's_sign": {"agree": 3, "disagree": 0}, "on_each_pair's_order": {"agree": 3, "disagree": 0}, "mean_difference": -1.87, "mean_absolute_difference_as_percent_of_the_mean_size": 2.5, "mean_absolute_difference_in_changes_between_members_as_percent_of_their_mean_size": 2.3}, "LC-ωPBE-D3(BJ) against ωB97M-V": {"on_each_member's_sign": {"agree": 3, "disagree": 0}, "on_each_pair's_order": {"agree": 3, "disagree": 0}, "mean_difference": 2.9, "mean_absolute_difference_as_percent_of_the_mean_size": 1.9, "mean_absolute_difference_in_changes_between_members_as_percent_of_their_mean_size": 1.7}, "CCSD(T) against ωB97M-V": {"on_each_member's_sign": {"agree": 3, "disagree": 0}, "on_each_pair's_order": {"agree": 3, "disagree": 0}, "mean_difference": -2.1, "mean_absolute_difference_as_percent_of_the_mean_size": 3.0, "mean_absolute_difference_in_changes_between_members_as_percent_of_their_mean_size": 3.7}, "ωB97M-V in C-PCM against ωB97M-V": {"on_each_member's_sign": {"agree": 3, "disagree": 0}, "on_each_pair's_order": {"agree": 3, "disagree": 0}, "mean_difference": -3.1, "mean_absolute_difference_as_percent_of_the_mean_size": 2.8, "mean_absolute_difference_in_changes_between_members_as_percent_of_their_mean_size": 2.8}}}]}